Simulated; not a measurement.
{"formula": "Ta5Mn24", "space_group": "I-43m", "property": "magnetic ground state among collinear orders", "method": {"name": "r²SCAN", "program": "dft", "known_error": "On metals of V to Ni other than oxides and halides in our tests, it told rightly whether a magnet has a net moment or is an antiferromagnet in 82 of 96, made strong magnets' net moments 14% too large on average, and gave moments to 13 of 22 that have no magnetic order. Its competing phases and elements may have used any of our builds. Put on one zero, their energies agreed within 0.13 meV per atom in nine of ten, but about one magnetic run in fifty ended in another state."}, "notes": ["The moments are spins alone, and a site's is that within a sphere whose radius is about 0.4 of its atom's shortest bond.", "A label such as Ta2 counts that element's sites, in the structure's order.", "The values with spin–orbit coupling rest on a further run, with no atom moved and the spins started along c. All the others leave it out.", "Plain r²SCAN's moments in the antiferromagnetic metals that we tested were about right where the measured ones are large, but 1 to 2 μB too high where those are about 2 μB or less. Plain r²SCAN also gives moments, small or large, to many metals that have no magnetic order.", "r²SCAN's large moments on Mn made several metals' volumes over 5% too large in our tests."], "caution": "Some of these results are doubtful; see the notes after them.", "values": {"magnetic_order": "antiferromagnetic", "kind_of_order_is_decided_in_this_method": true, "net_moment_μB_per_formula_unit": 0.0, "site_moments_μB": {"Ta2": [0.32, -0.32], "Mn1": [2.98, -2.98, 2.94, -2.94], "Mn2": [3.36, -3.36, 3.31, -3.31]}, "with_spin_orbit": {"sizes_of_spin_moments_μB": {"Ta": {"from": 0.0, "to": 0.32}, "Mn": {"from": 2.94, "to": 3.35}}}, "without_it_on_the_same_k_points": {"sizes_of_spin_moments_μB": {"Ta": {"from": 0.0, "to": 0.32}, "Mn": {"from": 2.94, "to": 3.35}}}, "list_of_orders": [{"order": "the ground state's order (spins opposed in all of the Mn1–Mn2 pairs at 2.41 Å, 2/3 of the Mn1–Mn1 pairs at 2.44 Å and 1/3 of the Mn1–Mn2 pairs at 2.60 Å)", "energy_meV_per_magnetic_atom": -40}, {"order": "spins opposed in all of the Mn1–Mn2 pairs at 2.41 Å, all of the Mn1–Mn1 pairs at 2.44 Å and 2/3 of the Mn1–Mn2 pairs at 2.60 Å", "energy_meV_per_magnetic_atom": -34}, {"order": "spins opposed in all of the Mn1–Mn2 pairs at 2.41 Å, 1/3 of the Mn1–Mn1 pairs at 2.44 Å and half of the Mn1–Mn2 pairs at 2.60 Å", "energy_meV_per_magnetic_atom": -25}, {"order": "spins opposed in all of the Mn1–Mn2 pairs at 2.41 Å, none of the Mn1–Mn1 pairs at 2.44 Å and all of the Mn1–Mn2 pairs at 2.60 Å", "energy_meV_per_magnetic_atom": 0}]}, "structure": {"cell": {"a": 9.361}, "sites": [["Ta", "2a", 0, 0, 0], ["Ta", "8c", 0.1821, 0.1821, 0.1821], ["Mn", "24g", 0.0907, 0.0907, 0.7199], ["Mn", "24g", 0.1414, 0.1414, 0.4691]], "relaxed_in": "r²SCAN", "starting_structure": "a calculated one from the Alexandria database"}, "ground_state": {"method": "r²SCAN", "program": "dft", "energy_above_hull_meV_per_atom": 57}, "notes_on_the_results": {"notes": ["By their coarse meshes of k-points, the list's energies can be several meV off.", "Spins are opposed in 2/3 of the Mn1–Mn1 pairs at 2.40 Å and in all of the Mn1–Mn2 pairs at 2.44 Å.", "This is the lowest state found from 84 collinear starts. The list's distances and energies, per Mn, are from rougher runs with fewer k-points, on the structure relaxed from parallel spins. With the two compared states relaxed and with the full k-points, this state lies 62 meV per Mn below the state that parallel spins led to. Some spins of a parallel start turned over by themselves, so there is no relaxed parallel state to compare with. The list leaves out further states, from −19.3 up.", "In its magnetic order, a distortion strains the crystal by up to 0.5% and shifts atoms by up to 0.06 Å, which is averaged out in the structure that is given."]}}